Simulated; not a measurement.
{"material": "amorphous Si₀.₇Y₀.₃O₁.₃₅N₀.₃₄ on GaN", "family": "amorphous insulators on GaN and silicon carbide", "design": {"channel": "GaN", "host": "Si", "guest": "Y", "share": 0.3, "nitrogen": 0.2}, "what": "band alignment of amorphous Si₀.₇Y₀.₃O₁.₃₅N₀.₃₄ on GaN(0001)", "method": "The line-up is the mean of 10 stacks in r²SCAN, and the insulator's edges are the median of 6 vibrating cells in dielectric-dependent PBE0. All were quenched with the learned potential PET-MAD. The channel's edges are HSE06's, with spin–orbit coupling. The code is our DFT code, but for the channel's lattice and spin–orbit shift and the permittivity, which are VASP's. The interfaces are abrupt, with no interlayer. A stack has a gap if r²SCAN gives it over 0.3 eV at its one k-point. The others are averaged in, and the barriers are unsound if they are the majority. The optical permittivity is from r²SCAN in VASP.", "check_against_measurements": {"summary": "Barriers for holes were compared with 18 photoemission values from three groups, mostly of simple oxides on GaN. A change of insulator within one group's values was 0.63 eV off, against 1.03 eV for predicting no change, but among the metal oxides alone it was hardly better than predicting no change. Barriers for electrons failed the same check (1.6 eV off, no better than no change), and oxynitrides, the interface's own dipole and the other properties are unchecked.", "properties": {"barrier for holes": {"bar": "missed, with an error in a change of 0.63 eV, where 0.5 was allowed and predicting no change gives 1.03", "least_change_taken_as_resolved": "0.65 eV"}}, "failed": {"barrier for electrons": "an error in a change of 1.63 eV, against a bar of 0.50 and 1.60 for predicting no change"}}, "known_limit": "Against 12 measured cases on GaN and SiC, ten of this method's conduction edges were within about 0.8 eV, as often high as low. MgO's was about 3 eV too low, and that of an oxide of Al and Ti 1.5 eV too high. So a change in the barrier for electrons between insulators was no better than predicting none.", "caveats": ["By our own rule, a cell is partly crystallised if its cations' strongest Bragg peak is over half a perfect crystal's. Glassy ones have 0.15 to 0.4 of it, and some lie between.", "The hybrid's gaps of these glasses can miss those of real films by about 2 eV either way. Silica's is 9.9 eV against a measured 8.9 (Afanas'ev and Stesmans, 2000), and MgO's barriers on GaN are 2.3 eV for holes and 0.1 for electrons, against a measured 1.2 and 2.8 (Supardan and colleagues, 2019)."], "against_photoemission": "This very pair wasn't compared. In the check's SiO₂ on GaN, the barrier for holes is within 0.1 eV of the median of 2 series of measurements (whose values span 1.2 eV). Nitrogen moves the valence edge, and this design may miss by another amount.", "percent_of_stacks_with_a_gap": 90.0, "channel_gap_ev": 3.154, "values": {"electron_barrier_ev": 2.596, "hole_barrier_ev": 0.472, "insulator_gap_ev": 6.222, "density_g_cm3": 3.299, "optical_permittivity": 2.968}, "standard_errors_of_sampling": {"electron_barrier_ev": 0.137, "hole_barrier_ev": 0.167, "insulator_gap_ev": 0.171, "density_g_cm3": 0.046, "optical_permittivity": 0.039}, "partly_crystallised_but_counted_with_the_rest": {"stacks": "0 of 10", "cells_of_the_glass": "0 of 6"}, "definitions": "The barrier for holes is the channel's valence edge less the insulator's, and that for electrons is the insulator's conduction edge less the channel's. By our own rule, the glass's valence edge passes over one filled level for every 20 anions, which in oxides usually puts it 0.2 to 0.7 eV under the highest, and with nitrogen can put it further. Its conduction edge passes over up to as many empty levels that are spread over fewer than ten atoms.", "run_times": ["r²SCAN and HSE06 on the channel's crystal in our DFT code (4 atoms): 11 s on 16 vCPUs (Intel Xeon).", "melt, quench and vibrations of the glass with PET-MAD, 6 runs (115 atoms): 2,150 to 2,981 s each on 4 vCPUs (AMD EPYC).", "r²SCAN relaxation of the glass in our DFT code, 6 runs (115 atoms): 141 to 360 s each on 16 vCPUs (AMD EPYC, Intel Xeon).", "levels of the glass in our DFT code, once with HSE06 and twice with dielectric-dependent PBE0, 6 runs (115 atoms): 164 to 288 s each on 16 vCPUs (AMD EPYC, Intel Xeon).", "melt and quench of the insulator on the channel with PET-MAD, 10 runs (294 atoms): 1,174 to 3,947 s each on 16 vCPUs (AMD EPYC, Intel Xeon).", "r²SCAN relaxation of the stack in our DFT code, 10 runs (384 atoms): 326 to 745 s each on 16 vCPUs (AMD EPYC, Intel Xeon)."]}